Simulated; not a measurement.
{"material": "amorphous Fe₆₈B₁₄Ga₁₂Zr₆", "nominal_atomic_percent": {"B": 14.0, "Fe": 68.0, "Ga": 12.0, "Zr": 6.0}, "how_its_cells_were_made": "The learned potential PET-OMat-S 1.0 cooled 4 melts of about 100 atoms (starting temperature 2500 to 2700 K) at 69 to 76 K/ps, with its pressure corrected to DFT's, to 45% of their starting temperature, and then to 300 K in a few ps. VASP, in r²SCAN at one k-point, with collinear spin from a ferromagnetic start, then relaxed each glass's atoms and volume at 0 K. So fast a quench leaves more disorder than a real glass has, and the composition may really crystallise or unmix.", "cell": "Number 3 of 4. One cell's values scatter about the glass's.", "atoms_in_the_cell": {"B": 14, "Fe": 68, "Ga": 12, "Zr": 6}, "structure": {"method": "A learned potential's quench, relaxed in r²SCAN by VASP.", "cubic_cell_side_angstrom": 10.62, "positions_angstrom": {"B": [[4.64, 0.39, 9.58], [2.06, 5.76, 2.87], [3.17, 9.98, 10.08], [8.99, 5.76, 10.42], [9.78, 9.58, 9.37], [7.62, 7.29, 4.94], [6.32, 1.71, 6.6], [6.47, 7.74, 9.67], [0.9, 4.93, 8.82], [4.79, 9.13, 7.31], [6.84, 6.98, 6.47], [8.84, 9.31, 7.94], [3.51, 1.78, 1.7], [8.41, 4.02, 7.48]], "Fe": [[8.03, 0.36, 6.81], [8.52, 4.43, 1.65], [5.78, 2.0, 10.55], [6.18, 4.16, 1.2], [10.09, 3.22, 8.62], [5.49, 2.2, 2.41], [4.58, 6.66, 10.18], [0.03, 8.12, 8.29], [7.87, 2.23, 2.77], [5.06, 6.93, 7.61], [7.91, 4.15, 9.68], [9.6, 5.55, 8.46], [7.23, 6.09, 8.34], [0.57, 6.55, 10.16], [0.91, 6.23, 7.26], [9.55, 0.9, 8.84], [6.35, 4.06, 7.1], [1.92, 0.15, 5.6], [2.98, 1.43, 10.23], [10.61, 10.23, 7.11], [7.06, 6.28, 0.4], [9.96, 4.63, 6.19], [8.69, 7.71, 9.63], [8.8, 9.13, 5.53], [4.48, 10.53, 1.05], [8.52, 2.24, 0.21], [3.23, 8.33, 0.96], [1.16, 10.22, 9.48], [5.85, 0.21, 7.94], [2.48, 5.64, 0.81], [5.45, 6.53, 4.77], [0.06, 8.73, 0.44], [10.26, 2.48, 2.2], [3.19, 7.12, 3.71], [4.88, 8.99, 9.38], [4.96, 8.84, 3.29], [1.84, 1.41, 3.26], [7.75, 5.29, 5.66], [1.82, 3.0, 1.36], [3.21, 10.49, 7.89], [6.84, 0.51, 4.58], [9.5, 6.51, 4.16], [4.73, 0.35, 5.91], [0.41, 1.77, 10.49], [7.42, 8.84, 3.57], [9.18, 4.02, 3.97], [3.7, 8.87, 5.48], [7.55, 2.2, 8.3], [5.45, 2.58, 4.96], [6.14, 8.86, 5.64], [3.21, 5.26, 8.52], [3.94, 3.69, 0.36], [5.88, 8.42, 1.05], [8.99, 7.21, 6.83], [9.47, 6.68, 1.56], [1.1, 5.63, 4.7], [4.1, 0.62, 3.53], [1.85, 0.16, 1.21], [9.99, 2.11, 6.54], [7.29, 6.52, 2.91], [0.4, 4.83, 2.41], [1.16, 7.38, 2.18], [10.48, 4.27, 0.13], [1.95, 3.46, 9.54], [1.7, 3.98, 6.98], [6.91, 8.59, 7.84], [8.22, 8.65, 1.22], [7.87, 2.71, 5.58]], "Ga": [[5.55, 4.56, 9.38], [9.6, 0.25, 1.33], [6.59, 4.26, 3.68], [6.7, 0.05, 2.1], [4.23, 4.46, 6.08], [4.86, 6.3, 2.06], [2.34, 9.45, 3.28], [1.4, 1.59, 7.96], [9.96, 8.78, 3.06], [0.78, 3.18, 4.58], [3.02, 6.55, 6.11], [3.06, 2.21, 5.45]], "Zr": [[2.6, 8.03, 8.56], [7.36, 10.28, 9.93], [0.88, 8.28, 5.41], [4.27, 2.43, 8.07], [3.55, 3.95, 3.23], [9.74, 0.71, 4.3]]}}, "density": {"method": "The volume that VASP's r²SCAN gave after the learned potential's quench.", "known_error": "Against 31 measured amorphous metals it was 3% high on average, and its root-mean-square error in a change was 9%.", "g_per_cm3": 7.39}}